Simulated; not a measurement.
{"step": "CH3CCHC* → CH2CCHC* + H*", "face": "Rh(111)", "about": "Part of a network of reactions for the thermal atomic layer deposition of Rh on itself. The slab was cut from the crystal at rev-vdW-DF2's lattice (a = 3.811 Å), and is 6.6 Å thick, with its lowest 50% of atoms held. In rev-vdW-DF2's tests of this slab with Cl, CO and an adatom, a finer k-mesh than the energies' moved an energy of adsorption by up to 0.01 eV (0.6%), a wider cell (where the site was the same) by 0.04 eV (2.1%), and more held layers by 0.06 eV (3.0%), where the percentages are of those energies' mean size. The clean slab has no moment in rev-vdW-DF2, but r²SCAN+rVV10 has a magnetic state that is 3 meV an atom lower, which isn't used.", "method": "Plane-wave PAW DFT in our DFT code. rev-vdW-DF2 made the structures and vibrations, from starts that learned potentials proposed, and r²SCAN+rVV10, optB88-vdW and RPBE are single points on those structures. optB88-vdW is close kin to rev-vdW-DF2, so their agreement shows little, and RPBE has no dispersion, so it binds large fragments too weakly. A star marks what is adsorbed. Each fragment is alone in its cell on a clean face, where a film that grows is crowded and rough. Energies are electronic, with no zero-point energy unless they say so. The slab is Rh64, with its lowest 32 atoms held, in a cell of 1.01 nm² by 22.5 Å, with a dipole correction. Its k-mesh is 2×2 shifted for structures and 3×3 shifted for energies, which are extrapolated from a Gaussian smearing of 0.2 eV. Each energy had a search for lower electronic states. rev-vdW-DF2's also tested for a magnet, and the other methods have spin only where it found one. Wavenumbers are with the slab held still, so by the reduced mass the stretch of a bond to one of its atoms is too low, by up to about half where that atom is much the lighter. Reactants and products are each at their lowest found, and apart, from runs that aren't among those timed here. Atoms count as bonded within 1.22 times the sum of their covalent radii plus 0.1 Å, and hollows of different stacking aren't told apart.", "search": "The learned potential PET-MAD began 18 scans and 40 guesses with the bonds half made, and refined the lowest, which it also tried at 24 other places. Another learned potential climbed from 32 copies of the lowest tops. DFT tried 2 of the lowest paths, and a lower one may exist. Moves between sites and conformers are taken to be faster than the step. One calculator jumped between all these structures, which is the likely cause of any warning on its trajectory's energy.", "known_errors": ["Against 15 barriers of small molecules on Ru, Rh, Ir and NiAl, derived from measurements (three are those of functionals that match molecular beams, one of them RPBE), the mean absolute error was 0.41 eV (46% of the mean size) in rev-vdW-DF2, 0.50 (55%) in r²SCAN+rVV10, 0.35 (39%) in optB88-vdW and 0.16 (18%) in RPBE. On average rev-vdW-DF2 put the 7 from the gas 0.56 eV (77%) too low, the 5 splittings on the surface 0.29 eV (31%) too low and the 3 recombinations 0.28 eV (22%) too high. In rev-vdW-DF2, 29 differences between them of over 0.2 eV (0.87 on average) were 58% off, and 86% had the right sign. So rev-vdW-DF2 missed our pass mark (0.2 eV and 25%, with differences under 50% off and 85% right in sign). RPBE met it. Trends between faces are barely tested. No measured case had a halogen, a precursor or a large ligand, or was on Mo or a silicide.", "A random 162 steps were searched again on PET-MAD alone, about three times as hard and from another seed. In rev-vdW-DF2 its top was over 0.1 eV lower (about 14% of a typical barrier) in 24, and that much higher in 11. Only 10 of the lower ones were converged saddles that lead to the products, and those were at most 0.5 eV lower.", "As a test of the program alone, VASP made r²SCAN+rVV10 single points on the same structures for 1099 steps of smaller fragments without spin. Its barriers differed from our DFT code's by a mean 0.004 eV (0.6% of their mean size), and by at most 0.03."], "outcome": "The top is a saddle that was converged on DFT's forces, with a negative curvature along its mode. DFT relaxations from its two sides gave the structures before and after it. Those could stop at 0.05 eV/Å, so either may be a shelf and no true minimum.", "top_above_the_reactants_eV": {"rev-vdW-DF2": 0.42, "r²SCAN+rVV10": 0.4, "optB88-vdW": 0.53, "RPBE": 0.59, "range": "0.19 eV, 39% of their mean size (0.13 eV without RPBE)"}, "reaction_energy_eV": {"rev-vdW-DF2": -0.23, "r²SCAN+rVV10": -0.29, "optB88-vdW": -0.14, "RPBE": -0.03, "range": "0.26 eV, 151% of their mean size (0.15 eV without RPBE)", "signs": "too near zero to tell"}, "rates": {"about": "By transition-state theory, at kT/h over the highest in free energy of the top and the two sides, with no tunnelling, diffusion or count of equivalent paths. Where two fragments meet, a constant is per site, and is to be multiplied by both coverages. The adsorbate's atoms vibrate harmonically on a rigid slab, with imaginary modes and those under 50 cm⁻¹ raised to that, which understates the entropy of what is loosely bound.", "°C": [200, 300, 400], "forward": {"rev-vdW-DF2_zero_point_change_to_the_top_eV": -0.13, "rev-vdW-DF2_prefactor_over_the_top_at_300_°C_per_s": "1.8e+12", "log10_rate_constant_per_s": {"rev-vdW-DF2": [9.1, 9.7, 10.1], "r²SCAN+rVV10": [9.3, 9.9, 10.3], "optB88-vdW": [8.0, 8.8, 9.3], "RPBE": [7.4, 8.3, 8.9], "range": [1.9, 1.6, 1.4], "range_without_RPBE": [1.3, 1.1, 1.0]}}, "backward": {"rev-vdW-DF2_zero_point_change_to_the_top_eV": 0.0, "rev-vdW-DF2_prefactor_over_the_top_at_300_°C_per_s": "1.7e+13", "log10_rate_constant_per_s": {"rev-vdW-DF2": [6.2, 7.5, 8.4], "r²SCAN+rVV10": [5.7, 7.1, 8.1], "optB88-vdW": [6.1, 7.4, 8.3], "RPBE": [6.5, 7.8, 8.6], "range": [0.8, 0.7, 0.5], "range_without_RPBE": [0.5, 0.4, 0.3]}}}, "in_rev-vdW-DF2": {"apart": {"CH3CCHC*": "C to 3 Rh; C to 1 Rh; C to 2 Rh", "CH2CCHC*": "C to 3 Rh; C to 1 Rh (×2); C to 2 Rh", "H*": "H to 3 Rh"}, "along_the_path": {"before": {"eV_against_the_top_on_the_structures_mesh": -0.41, "parting_C5–H6_Å": 1.1, "bonded": "C to 3 Rh; C to 1 Rh; C to 2 Rh"}, "top": {"eV_against_the_top_on_the_structures_mesh": 0.0, "parting_C5–H6_Å": 1.52, "bonded": "C to 3 Rh (×2); C to 1 Rh (×2); H to 1 Rh"}, "after": {"eV_against_the_top_on_the_structures_mesh": -0.64, "parting_C5–H6_Å": 2.58, "bonded": "C to 3 Rh (×2); C to 1 Rh (×2); H to 3 Rh"}}, "at_the_top": {"bonds_to_the_slab_Å": {"C1–Rh(s)": [1.94, 1.98, 2.07], "C2–Rh(s)": [2.19], "C4–Rh(s)": [2.03, 2.25, 2.5], "C5–Rh(s)": [2.22], "H6–Rh(s)": [1.62]}, "own_bonds_Å": {"C1–C2": 1.43, "C2–H3": 1.1, "C2–C4": 1.44, "C4–C5": 1.48, "C5–H7": 1.1, "C5–H8": 1.1}, "bader_charge_e": -0.44, "bader_charges_e": {"C1": -0.33, "C2": -0.05, "H3": 0.06, "C4": -0.17, "C5": -0.09, "H6": 0.03, "H7": 0.04, "H8": 0.06}, "work_function_eV": {"clean": 5.43, "with_it": 4.75}, "d_band_centre_of_the_bonded_atoms_when_clean_eV": -1.77, "largest_move_of_a_slab_atom_Å": 0.18, "wavenumbers_cm-1": "846i 174 196 224 296 381 426 456 500 562 602 817 836 985 1084 1098 1134 1196 1278 1395 1912 2934 3003 3035", "structure_Å": "C1 0.00 0.00 1.22; C2 0.29 1.10 2.09; H3 -0.36 1.34 2.95; C4 1.33 2.00 1.67; C5 1.44 3.34 2.28; H6 1.13 4.68 1.63; H7 0.65 3.55 3.02; H8 2.44 3.59 2.67; Rh(s) -1.48 -0.74 0.14; Rh(s) -0.17 1.68 0.03; Rh(s) 1.32 -0.79 0.03; Rh(s) 2.59 1.60 0.13; Rh(s) 1.26 3.99 0.17"}}, "run_times": ["a search for a fragment's poses with the learned potential PET-MAD (72 atoms): 304 s on 16 vCPUs (AMD EPYC).", "a search for a step's saddles with the learned potential PET-MAD (72 atoms): 570 s on 16 vCPUs (AMD EPYC).", "rev-vdW-DF2 search for a saddle and its ends in our DFT code, with the learned potential PET-MAD choosing the steps (72 atoms): 428 s on 16 vCPUs (AMD EPYC).", "rev-vdW-DF2 relaxation of a slab in our DFT code (64 atoms): 27 s on 16 vCPUs (AMD EPYC).", "rev-vdW-DF2 single point on a slab in our DFT code, with a search for lower electronic states, 3 runs (64 to 72 atoms): 21 to 302 s each on 16 vCPUs (AMD EPYC).", "r²SCAN+rVV10 single point on a slab in our DFT code, with a search for lower electronic states, 2 runs (64 to 72 atoms): 103 to 155 s each on 16 vCPUs (AMD EPYC, Intel Xeon).", "optB88-vdW single point on a slab in our DFT code, with a search for lower electronic states, 2 runs (64 to 72 atoms): 43 to 51 s each on 16 vCPUs (AMD EPYC).", "RPBE single point on a slab in our DFT code, with a search for lower electronic states, 2 runs (64 to 72 atoms): 26 to 43 s each on 16 vCPUs (AMD EPYC).", "searches for saddles and their ends with a learned potential, and not DFT (72 atoms): 19 s on one shared H100.", "rev-vdW-DF2 force constants of an adsorbate by finite differences in our DFT code, 2 runs (72 atoms): 548 to 1,180 s each on 16 vCPUs (Intel Xeon)."]}